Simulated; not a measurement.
{"formula": "Cd2SiO4", "space_group": "Fddd", "property": "relaxed structure and ground state", "method": {"name": "r²SCAN+D4", "program": "dft", "in_general": "The crystal is relaxed with density functional theory in a plane-wave PAW code, using r²SCAN+D4, with spin. That is r²SCAN, a meta-GGA functional, with the D4 correction for dispersion forces. DFT starts from a learned potential's guess (PET-MAD or PET-OMat) where that lies near the starting structure, and from the starting structure too where the guess goes far. A few collinear magnetic orders are tried wherever a moment survives, and the relaxation keeps the starting symmetry unless such an order lowers it. All this is at 0 K, for perfectly ordered crystals, without zero-point energy, spin–orbit coupling or a Hubbard U. D4 adds an attraction between pairs of atoms, whose strength goes by their elements, their numbers of neighbours and their estimated charges, and a term for triples. For many elements the pairs' strength can change abruptly with the number of neighbours, which put steps of up to 40 meV per atom in the energies of their measured crystals as we scaled the cells. Such steps turned up with Be, Na, Mg, K, Ca, Cr, Mn, Fe, Co, Ni, Rb, Sr, Tc, Ru, Pd, In, Sn, Cs, Ba, Eu, Re, Os, Tl and Pb, though seldom with some of them. Smaller ones, of up to about 7 meV per atom, also turned up with some of the other elements, most often Mo and W."}, "structure": {"origin_choice": 2, "cell": {"a": 5.993, "b": 9.767, "c": 11.856}, "sites": [["Cd", "16f", 0.125, 0.4414, 0.125], ["Si", "8a", 0.125, 0.125, 0.125], ["O", "32h", 0.0308, 0.2705, 0.4488]], "relaxed_in": "r²SCAN+D4", "starting_structure": "a calculated one from the Materials Project", "before_relaxation": {"space_group": "Fddd", "origin_choice": 2, "cell": {"a": 6.018, "b": 9.836, "c": 11.923}, "sites": [["Cd", "16f", 0.125, 0.4408, 0.125], ["Si", "8a", 0.125, 0.125, 0.125], ["O", "32h", 0.0307, 0.2712, 0.4487]]}}, "values": {"volume_Å3_per_atom": 12.39, "density_g_per_cm3": 6.07, "formation_energy_eV_per_atom": -2.115, "band_gap_eV": 2.22, "least_direct_gap_eV": 2.33, "magnetic_order": "none"}, "notes_on_the_results": {"notes": ["Relaxed Cd₂SiO₄: space group Fddd, 14 atoms in the primitive cell, 12.39 Å³ per atom, 6.07 g/cm³", "Neighbours: Cd has 6 O (2 at 2.20, 2 at 2.37 and 2 at 2.43 Å) [distorted CdO₆ trigonal prism]. Si has 4 O at 1.64 Å [SiO₄ tetrahedron, angles 103 to 115°]. O has 1 Si at 1.64 Å and 3 Cd (1 at 2.20, 1 at 2.37 and 1 at 2.43 Å). The shortest Cd–Si distance is 3.09 Å and Cd–Cd 3.27 Å.", "Formation energy: −2.115 eV per atom, from hcp Cd (space group P6_3/mmc), Si (space group Fd-3m) and O₂ molecules.", "Magnetism: no moments survive from a start with parallel spins.", "Band gap (r²SCAN+D4): 2.22 eV, indirect, from a point near k = (0, 0, 0.67) to Γ. The least direct gap is 2.33 eV, at Γ. Here k is in the reciprocal axes of the conventional cell."]}, "run_times": {"this_calculation": ["r²SCAN+D4 single point, 2 runs (14 atoms): 10 s (63 k-points, spin-polarised) and 14 s (245 k-points) on 4 vCPUs (Intel Xeon).", "r²SCAN+D4 relaxation (14 atoms, 63 k-points, 6 steps): 11 s on 4 vCPUs (Intel Xeon).", "r²SCAN+D4 single point with band energies (14 atoms, 63 k-points, bands at 89 k-points): 4 s on 16 vCPUs (AMD EPYC).", "r²SCAN+D4 single point with band energies (14 atoms, 63 k-points, bands at 12 k-points): 7 s on 4 vCPUs (Intel Xeon).", "Together these used 3.9 vCPU-minutes."]}}